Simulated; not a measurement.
{"formula": "Mg0.75Mn0.25Se", "space_group": "F-43m", "property": "random alloy", "of": {"alloy": "Mg1-xMnxSe", "x": 0.25}, "method": {"name": "r²SCAN+rVV10 on a special quasirandom cell of 64 atoms, at 0 K and without the entropy of mixing; the gap is HSE06's without spin–orbit coupling, from that cell's highest filled level to its lowest empty one", "program": "The DFT code, and icet 4.0 for the arrangement", "known_error": "In our tests on eight chalcogenides of divalent manganese, HSE06 missed the measured gap by 0.3 eV on average, and was about 1 eV too narrow in the one oxide."}, "notes": ["The gap is that of one small arrangement, whose outermost levels may lie on a few atoms, so it can differ in a larger cell.", "The cell's spins were started in the antiferromagnetic order that was found for MnSe. No other start was tried, so a lower state may exist, and a real alloy's spins may be disordered. The mixing energy is taken from each end member's own lowest state, which for MgSe has no moments.", "Without a U, r²SCAN's gap in a compound with moments on an open d shell can be several times too narrow, or missing.", "r²SCAN+rVV10 can choose the wrong magnetic order for an end member, or give one to a crystal that really has none.", "The distances are means over each shared site's 4 nearest atoms.", "The formation energy is relative to hcp Mg, antiferromagnetic δ-Mn (lower in r²SCAN+rVV10 than its usual form) and trigonal Se."], "structure": {"cell": {"a": 5.905}, "sites": [[{"Mg": 0.75, "Mn": 0.25}, "4a", 0, 0, 0], ["Se", "4c", 0.25, 0.25, 0.25]], "relaxed_in": "r²SCAN+rVV10", "starting_structure": "one between the relaxed MgSe and MnSe, both begun in the structure of MgSe, which is a calculated one from the Open Quantum Materials Database"}, "values": {"band_gap_eV": 3.32, "mixing_energy_meV_per_atom": 6.4, "interaction_parameter_eV_per_shared_site": 0.068, "formation_energy_eV_per_atom": -1.307, "net_spin_moment_μB_per_atom": 0.0, "mean_sizes_of_spin_moments_in_atomic_spheres_μB": {"Mn": 4.29}, "density_g_per_cm3": 3.58, "volume_Å3_per_atom": 25.74, "volume_above_vegards_law_percent": 0.3, "mean_nearest_neighbour_distances_Å": {"Mg–Se": 2.56, "Mn–Se": 2.54}}, "ground_state": {"method": "r²SCAN+rVV10", "program": "dft", "energy_above_hull_meV_per_atom": 30}, "notes_on_the_results": {"notes": ["Among measured and predicted phases the hull is of MgSe (Fm-3m) and MnSe (P6_3/mmc), and lies 24 meV per atom below the end members in this structure, from which the mixing energy is taken.", "The structure is the supercell's average, in MgSe's symmetry, and the atoms lie up to 0.05 Å from its sites. A learned potential took the relaxation's first steps, and DFT finished it.", "Another structure of this formula, one built by analogy with a form of Cd₃MnSe₄, in space group Pmn2_1, lies 1 meV per atom below the crystal, which counts as a tie, and has nearly the same volume."]}, "run_times": {"this_property": ["r²SCAN+rVV10 single point, 2 runs (2 atoms): 4 s (6×6×6 k-mesh, spin-polarised) and 6 s (9×9×9 k-mesh) on 4 vCPUs (Intel Xeon).", "r²SCAN+rVV10 relaxation (2 atoms, 6×6×6 k-mesh, 4 steps): 7 s on 4 vCPUs (Intel Xeon).", "r²SCAN+rVV10 single point with band energies, 2 runs (2 atoms, 6×6×6 k-mesh): 3 s (bands at 2 k-points) and 4 s (bands at 45 k-points) on 4 vCPUs (AMD EPYC).", "The learned potential PET-OMat, first guess at the structure, which DFT may not use (2 atoms): 12 s on 4 vCPUs (AMD EPYC).", "r²SCAN+rVV10 single point, 12 runs (spin-polarised): from 5 s (2 atoms, 6×6×6 k-mesh) to 17 s (8 atoms, 256 k-points) on 4 vCPUs (AMD EPYC), summing to 1.7 min.", "r²SCAN+rVV10 single point (64 atoms, 36 k-points, spin-polarised): 2.8 min on 16 vCPUs (Intel Xeon).", "r²SCAN+rVV10 relaxation, 2 runs (spin-polarised): 9 s (2 atoms, 7×7×7 k-mesh, 4 steps) and 9 s (4 atoms, 96 k-points, 5 steps) on 4 vCPUs (AMD EPYC).", "r²SCAN+rVV10 relaxation, 2 runs (spin-polarised, 4 steps): 8 s (8 atoms, 75 k-points) and 76 s (64 atoms, 8 k-points) on 16 vCPUs (AMD EPYC).", "r²SCAN+rVV10 single point with band energies, 4 runs (spin-polarised): from 11 s (8 atoms, 256 k-points, bands at 20 k-points) to 9.6 min (64 atoms, 36 k-points, bands at 61 k-points) on 16 vCPUs (AMD EPYC), summing to 14 min.", "The learned potential PET-OMat, relaxations of the shaken end members, with the choice of their supercell (64 atoms): 32 s on 4 vCPUs (AMD EPYC).", "icet and the learned potential PET-OMat, search for a special quasirandom structure, and its relaxation to start DFT from (64 atoms): 20 s on 4 vCPUs (AMD EPYC).", "HSE06 single point (64 atoms, 2 k-points, spin-polarised): 69 s on 32 vCPUs (AMD EPYC).", "Together these used 5.8 vCPU-hours.", "Its runs, timed or not, include those on its pure end members."]}}